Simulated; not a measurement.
{"formula": "La2AgF8", "space_group": "C2/m", "property": "surface energy and band edges", "of": {"face": "(1 1 0)", "terminations": ["F, with Ag at 0.29 Å beneath it as cut", "F, with LaF at 0.42 Å beneath it as cut"]}, "method": {"name": "r²SCAN on a slab, with HSE06 for the band edges that are marked so", "program": "dft", "known_error": "Magnets with a gap are untested, and on ten faces of other crystals ionisation energies were on average 0.8 eV too low in r²SCAN and 0.4 eV off in HSE06, and up to 1.7 and 1.1 too low."}, "notes": ["The slab was started in the crystal's magnetic order, and no other was tried at the face.", "The band edges are the crystal's own, and leave out the face's states in the gap, which either side may hold.", "The moments are sizes, for each element's outermost atoms, however deep those lie. Each is within a sphere whose radius is about 0.4 of its atom's shortest bond, so a change in that bond at the face changes the value by that alone.", "The cut breaks 6.7 La–F (2.49 to 2.55 Å) and 3.4 Ag–F (2.09 Å) bonds per nm², for the two new faces together.", "The slab's two sides differ, so its energy and stress are their means, and any pair of numbers is in the order of the terminations.", "The slab's atoms weren't shaken in DFT, so any distortion that orders the orbitals at the face may have been missed. In our tests with a U on six faces whose ions have a choice of orbitals, shaking lowered two surface energies, by 12 and 23%.", "The slab is bare and stoichiometric. A learned potential (PET-OMat) chose its cut and starting positions, from which r²SCAN relaxed it, with its middle held. A reconstruction may have been missed.", "The remaining notes are on the crystal's structure and ground state.", "r²SCAN can choose the wrong magnetic order, or give one to a crystal that really has none."], "caution": "The crystal's structure or ground state is in some doubt; see the notes after the results.", "structure": {"cell": {"a": 7.556, "b": 11.326, "c": 4.42, "beta": 105.64}, "sites": [["Ag", "2a", 0, 0, 0], ["La", "4g", 0, 0.3295, 0], ["F", "4h", 0, 0.2596, 0.5], ["F", "4i", 0.3725, 0, 0.7184], ["F", "8j", 0.1872, 0.1393, 0.0702]], "relaxed_in": "r²SCAN", "starting_structure": "a calculated one from the Alexandria database", "slab": {"atoms": 44, "thickness_A": 24.5, "surface_cell": {"a": 4.42, "b": 6.81, "gamma": 98.6}}}, "values": {"mean_surface_energy_J_per_m2": 0.52, "ionisation_energy_eV": [7.27, 7.36], "electron_affinity_eV": [5.95, 6.05], "ionisation_energy_hse06_eV": [8.24, 8.56], "electron_affinity_hse06_eV": [5.18, 5.5], "empty_surface_states_below_conduction_bottom_eV": 0.7, "mean_tensile_surface_stress_averaged_over_directions_N_per_m": 0.2, "outer_atoms_move_out_from_slab_middle_A": [{"F": -0.02}, {"F": 0.34}], "moment_within_spheres_of_topmost_atoms_μB": [{"Ag": 0.46}, {"Ag": 0.58}], "their_moment_within_spheres_in_the_crystal_μB": [{"Ag": 0.58}, {"Ag": 0.58}]}, "ground_state": {"method": "r²SCAN", "program": "dft", "energy_above_hull_meV_per_atom": 113, "magnetic_order": "antiferromagnetic"}, "notes_on_the_results": {"notes": ["The remaining notes are on the crystal's structure and ground state.", "Without a U, the gap in r²SCAN of a compound with moments on an open d shell can be several times too narrow."]}, "run_times": {"this_property": ["The learned potential PET-OMat, first guess at the structure, which DFT may not use (22 atoms): 8 s on 4 vCPUs (AMD EPYC).", "The learned potential PET-OMat, screening and relaxations of candidate slabs, 4 runs: from 75 s (at most 96 atoms, 1 face) to 5.8 min (at most 96 atoms, 11 faces) on 16 vCPUs, summing to 12 min.", "r²SCAN relaxation in a fixed cell, 6 runs (spin-polarised, cell with vacuum): from 22 s (22 atoms, 12 k-points, 8 steps) to 3.4 min (110 atoms, 5 k-points, 15 steps) on 16 vCPUs, summing to 8.9 min.", "r²SCAN single point, 13 runs (spin-polarised): from 10 s (22 atoms, 30 k-points) to 4.0 min (110 atoms, 14 k-points, cell with vacuum) on 16 vCPUs, summing to 11 min.", "r²SCAN single point with band energies, 4 runs (spin-polarised): from 6 s (22 atoms, 24 k-points, bands at 1 k-point) to 7.8 min (110 atoms, 14 k-points, bands at 16 k-points, cell with vacuum) on 16 vCPUs, summing to 13 min.", "HSE06 single point with band energies (22 atoms, 24 k-points, bands at 4 k-points, spin-polarised): 1.8 min on 16 vCPUs (AMD EPYC).", "HSE06 single point, 2 runs (spin-polarised, cell with vacuum): 1.9 min (22 atoms, 12 k-points) and 3.6 min (44 atoms, 3 k-points) on 16 vCPUs (Intel Xeon).", "Together these used 14 vCPU-hours.", "These runs were for 3 cuts of its faces together."]}}